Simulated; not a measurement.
{"formula": "ScZr4In5", "space_group": "P4/mmm", "property": "Bader charges", "method": {"name": "r²SCAN, with Bader's analysis of the density", "program": "our DFT code", "known_error": "In our tests on over 100 crystals, our DFT code's and VASP's mean charges of an element differed by 0.01 e in the median, and by about 0.3 e at most, in perchlorates, where our DFT code's match a calculation with all the electrons."}, "notes": ["Sites are numbered by element in the order of the structure's list, and are given only where an element's atoms differ by 0.05 e or more.", "A Bader charge is not an oxidation state: in a salt it's usually smaller, and in an alloy it also counts how the atoms share the space.", "Our own script averages the atoms' charges, and gives any maximum of the density on a bond between two like atoms of a non-metal or metalloid to those atoms.", "Electrons between the atoms, as in an electride, count as an atom's unless the density has a maximum there.", "The remaining notes are on the crystal's structure and ground state.", "r²SCAN can give a metal moments that are too large, or that the real one lacks, and can choose the wrong order."], "caution": "The crystal's structure or ground state is in some doubt; see the notes after the results.", "values": {"mean_charges_e": {"Sc": 1.23, "Zr": 0.87, "In": -0.94}, "charges_of_unlike_sites_e": {"In1": -0.87, "In2": -1.04, "In3": -0.88}, "mean_basin_volumes_Å3": {"Sc": 13.9, "Zr": 18.5, "In": 26.5}}, "structure": {"cell": {"a": 3.151, "c": 22.172}, "sites": [["Sc", "1a", 0, 0, 0], ["Zr", "2g", 0, 0, 0.2009], ["Zr", "2g", 0, 0, 0.3997], ["In", "1d", 0.5, 0.5, 0.5], ["In", "2h", 0.5, 0.5, 0.1001], ["In", "2h", 0.5, 0.5, 0.3003]], "relaxed_in": "r²SCAN", "starting_structure": "a calculated one from the Alexandria database"}, "ground_state": {"method": "r²SCAN", "program": "our DFT code", "energy_above_hull_meV_per_atom": 0, "magnetic_order": "ferromagnetic", "kind_of_order_is_decided_in_this_method": false}, "notes_on_the_results": {"notes": ["The remaining notes are on the crystal's structure and ground state.", "The magnetic order is undecided, since the lowest states are too close to rank with confidence."]}, "run_times": {"this_property": ["Our DFT code, r²SCAN single point with Bader charges (10 atoms, 484 k-points, spin-polarised): 27 s on 16 vCPUs (AMD EPYC)."]}}